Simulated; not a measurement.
{"formula": "Ca(OH)2", "space_group": "P-3m1", "property": "quasiparticle band gap", "method": {"name": "G₀W₀ from r²SCAN, without phonons or spin–orbit coupling", "program": "dft", "known_error": "In our tests on 11 crystals to which it gave over 7 eV, G₀W₀ from r²SCAN missed the measured band gap by 0.45 eV on average and by up to 0.9, and was too wide in all five oxides and too narrow in three of four fluorides."}, "notes": ["Excitons absorb light below this gap: by some tens of meV in a covalent semiconductor, by up to several tenths of an eV in an oxide, and by 1 to 4 eV where molecular ions or separate groups, such as NO₂⁻ or VO₄³⁻, hold them.", "The DFT code gives the quasiparticle levels, and our own scripts extrapolate them in plane waves and k-points and interpolate them onto a denser mesh of k-points."], "values": {"band_gap_eV": 7.63, "gap_type": "direct", "valence_top_at": "Γ", "conduction_bottom_at": "Γ", "least_direct_gap_eV": 7.63, "numerical_error_eV": 0.06, "quasiparticle_weight_at_valence_top": 0.79, "quasiparticle_weight_at_conduction_bottom": 0.87, "gap_between_the_same_states_in_r²SCAN_eV": 5.0, "gap_between_the_same_states_with_bare_exchange_eV": 14.6}, "structure": {"cell": {"a": 3.568, "c": 4.761}, "sites": [["Ca", "1a", 0, 0, 0], ["O", "2d", "1/3", "2/3", 0.2403], ["H", "2d", "1/3", "2/3", 0.4426]], "relaxed_in": "r²SCAN+rVV10", "starting_structure": "a measured one from the Crystallography Open Database"}, "ground_state": {"method": "r²SCAN+rVV10", "program": "dft", "energy_above_hull_meV_per_atom": 0, "band_gap_eV": 4.91, "magnetic_order": "none"}, "notes_on_the_results": {"notes": ["G₀W₀ starts from r²SCAN without rVV10, whose gap on this structure is 5.00 eV.", "On 144 k-points, with the screening and the empty bands cut off at 100 eV, G₀W₀'s gap is an unconverged 7.05 eV. Extrapolating the mesh, from 72 and 144 points, changes that by −0.01 eV. Extrapolating the basis, by runs with harder PAW files and cutoffs of up to 600 eV on a coarser mesh, changes it by +0.59 eV. The numerical error is about ±0.06 eV, mostly from the basis.", "Leaving out phonons usually makes so wide a gap wider than the real one, but G₀W₀ itself can fall short here, and the two errors then partly cancel: against measured gaps with the phonons' narrowing removed, G₀W₀ from r²SCAN was 0.3 eV too narrow in MgO and 0.9 in LiF."]}, "run_times": {"this_property": ["G₀W₀@r²SCAN quasiparticle energies with their ground state, 5 runs (5 atoms): from 5 s (9 k-points, 131 bands, 100 eV screening cutoff) to 13 s (9 k-points, 966 bands, 400 eV screening cutoff) on 4 vCPUs (AMD EPYC), summing to 43 s.", "G₀W₀@r²SCAN quasiparticle energies with their ground state (5 atoms, 9 k-points, 1,764 bands, 600 eV screening cutoff): 8 s on 16 vCPUs (AMD EPYC).", "r²SCAN+rVV10 single point with band energies (5 atoms, 240 k-points, bands at 24 k-points): 5 s on 4 vCPUs (AMD EPYC).", "Together these used 5.3 vCPU-minutes."]}}